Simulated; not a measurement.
{"formula": "Ca3SeS2", "space_group": "P-3m1", "property": "refractive index and optical absorption", "method": {"name": "r²SCAN by independent particles, moved to HSE06's gap, without excitons, local fields, phonons or spin–orbit coupling", "program": "dft", "known_error": "In our tests on 54 crystals with direct gaps over 1.2 eV, it missed the refractive index measured below the gap by 3% on average, while Abbe numbers were about a quarter too high, and absorption near the edge was often only half the measured."}, "notes": ["The onsets share the error of HSE06's gap. In our tests on 150 semiconductors to which it gave 1 to 4 eV, HSE06 missed the measured gap by 0.3 eV on average, and was up to about 1 eV too narrow in ionic ones.", "The remaining notes are on the crystal's structure and ground state.", "The gap in r²SCAN is typically 20 to 30% too narrow, by our tests."], "caution": "Some of these results are doubtful; see the notes after them.", "values": {"refractive_index_at_long_wavelengths": 2.16, "electronic_permittivity": 4.69, "refractive_index_at_589_nm": 2.25, "birefringence_at_long_wavelengths": 0.001, "birefringence_at_589_nm": 0.001, "abbe_number": 18, "onset_of_direct_absorption_at_1_per_μm_eV": 3.93, "onset_above_band_gap_eV": 0.82, "onset_of_direct_absorption_at_10_per_μm_eV": 4.21, "direct_absorption_at_589_nm_per_μm": 0, "efficiency_of_an_ideal_solar_cell_0.5_μm_thick_by_direct_absorption_percent": 0.0}, "structure": {"cell": {"a": 4.083, "c": 10.008}, "sites": [["Ca", "1a", 0, 0, 0], ["Ca", "2d", "1/3", "2/3", 0.3255], ["Se", "1b", 0, 0, 0.5], ["S", "2d", "1/3", "2/3", 0.8372]], "relaxed_in": "r²SCAN", "starting_structure": "a calculated one from the Open Quantum Materials Database"}, "ground_state": {"method": "r²SCAN", "program": "dft", "energy_above_hull_meV_per_atom": 7, "magnetic_order": "none"}, "notes_on_the_results": {"notes": ["Every transition is moved up by 0.60 eV, which makes the least direct gap 3.93 eV, as in HSE06. The band gap in HSE06 is 3.11 eV, and without phonons nothing is absorbed between the two.", "The transition across r²SCAN's least direct gap, at M, is allowed: its Kane energy 2|p|²/m is 1.33 eV, as a mean over polarisations (2.0 across c and 0.00 along c).", "Some polarisation reaches 1 per μm at 3.93 eV, and at 4.14 eV all of them do, a spread of 0.21 eV. By axis, it is first reached at 3.93 eV across c and 4.14 eV along c.", "Up to 11 eV, the mean ε₂, smoothed, has a peak of 7.5 at 7.2 eV.", "Sunlight (AM1.5G) offers 1.3 mA/cm² above the band gap of 3.11 eV, of which a film 500 nm thick on a mirror, with no reflection at its front, absorbs 0.0 by direct transitions. With only the radiative loss of a perfect absorber with that gap, a film's efficiency would be 0.0%. With so indirect a gap a real film also absorbs with a phonon's help, as silicon does, and could be far more efficient.", "Spin–orbit coupling, which is left out, narrows the band gap by 0.09 eV, and may move the onsets by as much."]}, "run_times": {"this_property": ["HSE06 single point (6 atoms, 72 k-points): 10 s on 16 vCPUs (AMD EPYC).", "r²SCAN single point with independent-particle optics, 2 runs (6 atoms, 144 k-points): 6 s (1 k-point for the optics, 28 empty bands) and 97 s (43 empty bands) on 4 vCPUs (AMD EPYC).", "Together these used 9.5 vCPU-minutes."]}}